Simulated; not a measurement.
{"fragment": "O", "formula": "O", "covered_by": "C*, 8 in the cell, or 7.1 a nm²", "face": "Mo(110)", "about": "Part of a network of reactions for the thermal atomic layer deposition of Mo on itself. The slab was cut from the crystal at rev-vdW-DF2's lattice (a = 3.149 Å), and is 6.7 Å thick, with its lowest 50% of atoms held. In rev-vdW-DF2's tests of this slab with Cl, CO and an adatom, a finer k-mesh than the energies' moved an energy of adsorption by up to 0.03 eV (1.5%), a wider cell (where the site was the same) by 0.02 eV (0.8%), and more held layers by 0.02 eV (0.9%), where the percentages are of those energies' mean size. ", "method": "Plane-wave PAW DFT in our DFT code. rev-vdW-DF2 made the structures and vibrations, from starts that learned potentials proposed, and r²SCAN+rVV10, optB88-vdW and RPBE are single points on those structures. optB88-vdW is close kin to rev-vdW-DF2, so their agreement shows little. RPBE has no dispersion, so it binds large fragments too weakly, to the slab and to each other. A star marks what is adsorbed. Energies are electronic, with no zero-point energy unless they say so. PET-MAD ran with D3 dispersion. The slab is Mo64, with its lowest 32 atoms held, in a cell of 1.12 nm² by 22.5 Å, with a dipole correction. Its k-mesh is 2×2 shifted for structures and 3×3 for energies, which are extrapolated from a Gaussian smearing of 0.2 eV. Each energy had a search for lower electronic states. rev-vdW-DF2's also tested for a magnet, and the other methods have spin only where it found one. In a bond or a structure the slab's atoms are marked (s) and the layer's (l), and z is from the slab's highest atom under the layer alone. Atoms count as bonded within 1.22 times the sum of their covalent radii plus 0.1 Å, and hollows of different stacking aren't told apart. Wavenumbers are with the slab held still, so by the reduced mass the stretch of a bond to one of its atoms is too low, by up to about half where that atom is much the lighter. The layer is held still too, so the stretch of a heavy atom's bond to one of its light atoms can be several times too low. The layer's copies are spectators, and whatever the equation names is added to them. Every structure has that same count, which stay whole on the slab but are arranged anew, and its energy is taken against the layer alone, as its own search arranged it, which needn't be the lowest way. What is added can squeeze the spectators into the rest of a small cell, which can cost more than on a wide face at this coverage. Only a metal atom that is added, bare or in a complex, may bond to spectators, and not if one of its ligands is their like. Any other bond to one counts as another species, and so as another step. Whether such a layer would form, or last at a process's temperature, isn't tested here.", "the_layer_alone_in_rev-vdW-DF2": {"copies_by_their_bonds": {"C to 4 Mo": 4, "C to 5 Mo": 3, "C to 3 Mo": 1}, "it_rebuilds_the_face": "It moves atoms of the slab by up to about 1.6 Å."}, "known_errors": ["Against 9 binding energies of H, O and small molecules on Ru, Rh and Ir, derived from measurements, the mean absolute error was 0.33 eV (29% of the mean size) in rev-vdW-DF2, 0.49 (43%) in r²SCAN+rVV10, 0.33 (29%) in optB88-vdW and 0.29 (25%) in RPBE. In rev-vdW-DF2, all of them were too strong. RPBE's error is mostly that of NH₃ and two alkanes, which it binds too weakly or not at all. In rev-vdW-DF2, 7 differences between them of over 0.2 eV (0.61 on average) were 25% off, and 100% had the right sign. So rev-vdW-DF2 missed our pass mark (0.2 eV and 25%, with differences under 50% off and 85% right in sign). Trends between faces are barely tested. No measured case had a halogen, a precursor or a large ligand, or was on Mo or a compound.", "That check is of clean faces. Among spectators only two values were checked, water's binding among O on Ru and CO's barrier to burning among O on Rh (with 0.44 of a layer, against the measured 0.5), and the mean absolute error was 0.18 eV (20% of the mean size) in rev-vdW-DF2, 0.33 (37%) in r²SCAN+rVV10, 0.18 (21%) in optB88-vdW and 0.27 (30%) in RPBE. These are too few for a pass.", "A lower arrangement may exist. A fragment that is no step's reactant has seldom had such a start.", "Of 161 random states and tops on covered faces, a search twice as long from another seed found one lower by over 0.1 eV for 29 (18%), by 1.12 eV at most, and only a higher one for 25. It found one for 1 of the 2 that had none.", "In 14 random cases with no spin in the narrower cells, VASP's r²SCAN+rVV10 gave the saddles' heights over their two ends within 0.008 eV of this program's on average (1.0% of their mean size), and 0.04 eV at worst."], "search": "The learned potential PET-MAD relaxed 56 starts, and then 48 changes to the lowest. Another learned potential relaxed the lowest again. DFT relaxed 4 of the proposed structures.", "reaction": "H2O(g) → O* + H2(g)", "its_energy_eV": {"covered": {"rev-vdW-DF2": -1.94, "r²SCAN+rVV10": -1.99, "optB88-vdW": -2.03, "RPBE": -1.5, "range": "0.53 eV, 28% of their mean size (0.09 eV without RPBE)", "signs": "agree"}, "clean": {"rev-vdW-DF2": -1.82, "r²SCAN+rVV10": -1.92, "optB88-vdW": -1.91, "RPBE": -1.41}}, "rise_from_the_clean_face_eV": {"rev-vdW-DF2": -0.11, "r²SCAN+rVV10": -0.07, "optB88-vdW": -0.12, "RPBE": -0.1, "range": "0.05 eV, of values near zero (0.05 eV without RPBE)", "signs": "agree"}, "in_rev-vdW-DF2": {"bonded": "O to 3 Mo", "bonded_on_the_clean_face": "O to 3 Mo", "bonds_to_the_slab_Å": {"O1–Mo(s)": [2.01, 2.02, 2.03]}, "bader_charge_e": -1.07, "work_function_eV": {"the_layer_alone": 4.95, "with_it": 4.89}, "wavenumbers_cm-1": "370 396 527", "to_the_nearest_spectators_Å": ["O1–C(l) 3.50", "O1–C(l) 3.53", "O1–C(l) 3.68"], "structure_Å": "O1 0.00 0.00 -0.10; Mo(s) -1.45 -0.67 -1.32; Mo(s) 1.33 -0.86 -1.36; Mo(s) -0.12 1.67 -1.25; C(l) -1.74 2.88 -1.07; C(l) -2.52 -2.32 -0.96; C(l) 1.24 3.23 -1.33"}, "notes_on_the_results": {"doubts": ["O*, with the layer, moves an atom of the slab by about 1.77 Å, so it doesn't simply lie on the face as that was cut."]}, "run_times": ["a search for a fragment's layers with the learned potential PET-MAD (82 atoms): 2,179 s on 16 vCPUs (AMD EPYC).", "anneals by molecular dynamics, and relaxations with a learned potential, and not DFT (72 atoms): 104 s on one shared H100.", "relaxations with a learned potential, and not DFT, 2 runs (72 to 73 atoms): 1 to 2 s each on one shared H100.", "rev-vdW-DF2 relaxation of a slab in our DFT code, 9 runs (72 to 73 atoms): 50 to 273 s each on 16 vCPUs (AMD EPYC, Intel Xeon).", "rev-vdW-DF2 single point on a slab in our DFT code, with a search for lower electronic states, 5 runs (72 to 73 atoms): 27 to 630 s each on 16 vCPUs (AMD EPYC, Intel Xeon).", "a search for a fragment's poses with the learned potential PET-MAD (65 atoms): 39 s on 16 vCPUs (AMD EPYC).", "a search for a fragment's poses among spectators with the learned potential PET-MAD (73 atoms): 601 s on 16 vCPUs (Intel Xeon).", "r²SCAN+rVV10 single point on a slab in our DFT code, with a search for lower electronic states, 3 runs (72 to 73 atoms): 113 to 206 s each on 16 vCPUs (AMD EPYC, Intel Xeon).", "optB88-vdW single point on a slab in our DFT code, with a search for lower electronic states, 3 runs (72 to 73 atoms): 35 to 154 s each on 16 vCPUs (AMD EPYC, Intel Xeon).", "RPBE single point on a slab in our DFT code, with a search for lower electronic states, 3 runs (72 to 73 atoms): 35 to 62 s each on 16 vCPUs (AMD EPYC, Intel Xeon).", "rev-vdW-DF2 force constants of an adsorbate by finite differences in our DFT code (73 atoms): 798 s on 16 vCPUs (Intel Xeon)."]}